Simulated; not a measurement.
{"formula": "C36H20F4N10O8", "space_group": "P-1", "property": "relaxed structure and formation energy", "method": {"name": "r²SCAN+rVV10", "program": "dft", "known_error": "On molecular and organic crystals with hydrogen in our tests, none with a Hubbard U, it put 14 formation energies 0.1 eV per atom below their measured enthalpies, and made volumes 5% too small, on average. Its competing phases and elements may have used any of our builds. Put on one zero, their energies agreed within 0.13 meV per atom in nine of ten, but about one magnetic run in fifty ended in another state."}, "notes": ["The hull is built from a list of measured and predicted phases of these elements, in the same method. Most of those were relaxed by a learned potential and then loosely by DFT, which in a few left the potential's cell as it was.", "The formation energy leaves out zero-point energy, which matters with so much hydrogen.", "The cohesive energy is relative to free atoms, and not to free molecules.", "An organic compound can lie far above the hull and still keep, since its bonds change only over high barriers.", "The groups are judged by their atoms' distances, and leave out bonds to metals.", "A label such as C1 counts that element's sites, in the structure's order.", "The formation energy is relative to graphite, H₂ molecules, O₂ molecules, N₂ molecules and F₂ molecules.", "Our list of phases has no other structure of this formula, so none was compared."], "caution": "Some of these results are doubtful; see the notes after them.", "structure": {"cell": {"a": 8.288, "b": 10.539, "c": 10.859, "alpha": 93.16, "beta": 108.82, "gamma": 113.05}, "sites": [["C", "2i", 0.0218, 0.3044, 0.0577], ["C", "2i", 0.1009, 0.2796, 0.9694], ["C", "2i", 0.1344, 0.3566, 0.1921], ["C", "2i", 0.162, 0.7385, 0.5444], ["C", "2i", 0.1608, 0.8501, 0.6171], ["C", "2i", 0.2401, 0.6516, 0.6033], ["C", "2i", 0.2453, 0.8737, 0.7541], ["C", "2i", 0.2914, 0.3143, 0.0155], ["C", "2i", 0.3237, 0.3882, 0.2339], ["C", "2i", 0.3227, 0.6782, 0.7414], ["C", "2i", 0.3277, 0.7913, 0.8178], ["C", "2i", 0.3662, 0.3023, 0.5622], ["C", "2i", 0.395, 0.0618, 0.4278], ["C", "2i", 0.3928, 0.579, 0.8095], ["C", "2i", 0.4126, 0.9529, 0.366], ["C", "2i", 0.4594, 0.7223, 0.2312], ["C", "2i", 0.4666, 0.2315, 0.6306], ["C", "2i", 0.4823, 0.1159, 0.5656], ["H", "2i", 0.0188, 0.2362, 0.8647], ["H", "2i", 0.0809, 0.377, 0.2658], ["H", "2i", 0.0928, 0.913, 0.5695], ["H", "2i", 0.1261, 0.7166, 0.9793], ["H", "2i", 0.2328, 0.5631, 0.5422], ["H", "2i", 0.3636, 0.3003, 0.9523], ["H", "2i", 0.3289, 0.4768, 0.7427], ["H", "2i", 0.3579, 0.5659, 0.8979], ["H", "2i", 0.3896, 0.8128, 0.9252], ["H", "2i", 0.4192, 0.431, 0.3367], ["O", "2i", -0.0031, 0.7828, 0.3498], ["O", "2i", 0.0661, 0.6054, 0.3362], ["O", "2i", 0.165, 0.0572, 0.7774], ["O", "2i", 0.2987, 0.9975, 0.9565], ["N", "2i", 0.0693, 0.7072, 0.4], ["N", "2i", 0.2364, 0.985, 0.8353], ["N", "2i", 0.2871, 0.3681, 0.5133], ["N", "2i", 0.3992, 0.3703, 0.1453], ["N", "2i", 0.4032, 0.6793, 0.1169], ["F", "2i", 0.2915, 0.119, 0.3503], ["F", "2i", 0.322, 0.9113, 0.2334]], "relaxed_in": "r²SCAN+rVV10", "before_relaxation": {"source": "a measured one from the Crystallography Open Database", "space_group": "P-1", "cell": {"a": 8.203, "b": 10.843, "c": 10.991, "alpha": 95.05, "beta": 109.56, "gamma": 108.64}, "sites": [["C", "2i", 0.0176, 0.3086, 0.0578], ["C", "2i", 0.0975, 0.2843, 0.9707], ["C", "2i", 0.1288, 0.3615, 0.1907], ["C", "2i", 0.1596, 0.7401, 0.5503], ["C", "2i", 0.1608, 0.8511, 0.6232], ["C", "2i", 0.2385, 0.6534, 0.6069], ["C", "2i", 0.2468, 0.8727, 0.7588], ["C", "2i", 0.2865, 0.3179, 0.0159], ["C", "2i", 0.3172, 0.3931, 0.2324], ["C", "2i", 0.3242, 0.6791, 0.744], ["C", "2i", 0.3296, 0.7905, 0.821], ["C", "2i", 0.3637, 0.3042, 0.5603], ["C", "2i", 0.3993, 0.0645, 0.4286], ["C", "2i", 0.4005, 0.5817, 0.8106], ["C", "2i", 0.4169, 0.9558, 0.3672], ["C", "2i", 0.4623, 0.7219, 0.2322], ["C", "2i", 0.4641, 0.232, 0.6297], ["C", "2i", 0.4816, 0.1158, 0.5649], ["H", "2i", 0.022, 0.2446, 0.88], ["H", "2i", 0.0749, 0.3758, 0.2522], ["H", "2i", 0.1056, 0.9093, 0.5823], ["H", "2i", 0.1127, 0.7109, 0.973], ["H", "2i", 0.2343, 0.5779, 0.5533], ["H", "2i", 0.3424, 0.302, 0.9562], ["H", "2i", 0.3426, 0.4942, 0.7477], ["H", "2i", 0.3651, 0.5694, 0.8877], ["H", "2i", 0.3892, 0.8095, 0.9147], ["H", "2i", 0.3945, 0.4288, 0.3234], ["O", "2i", 0.0021, 0.7912, 0.3563], ["O", "2i", 0.0441, 0.604, 0.3422], ["O", "2i", 0.182, 0.0632, 0.7849], ["O", "2i", 0.2984, 0.9952, 0.961], ["N", "2i", 0.0619, 0.71, 0.4056], ["N", "2i", 0.2431, 0.9861, 0.8415], ["N", "2i", 0.286, 0.3707, 0.5118], ["N", "2i", 0.3933, 0.3734, 0.1442], ["N", "2i", 0.4063, 0.6777, 0.1198], ["F", "2i", 0.2971, 0.1246, 0.3494], ["F", "2i", 0.3302, 0.9178, 0.2341]]}}, "values": {"formation_energy_eV_per_atom": -0.062, "energy_above_hull_meV_per_atom": 489, "cohesive_energy_eV_per_atom": 5.17, "band_gap_eV": 0.44, "gap_is_direct": false, "least_direct_gap_eV": 0.46, "density_g_per_cm3": 1.64, "volume_Å3_per_atom": 10.36, "magnetic_order": "none", "covalent_groups_of_non_metals_per_formula_unit": {"C12H10N3O4": 2, "C12F4N4": 1}, "dimensions_of_bonding": 0, "is_polar": false, "nearest_neighbours_Å": {"C–H": 1.08, "C–N": 1.17, "O–N": 1.22, "C–F": 1.34, "C–C": 1.38}, "neighbours": {"C1, C2, C3, C5, C6 and C11": "1 H at 1.08 Å and 2 C at 1.38 to 1.39 Å (C–C–C 117 to 119°)", "C4 and C7": "2 C at 1.38 to 1.39 Å and 1 N at 1.46 to 1.47 Å", "C8 and C9": "1 H at 1.08 Å, 1 N at 1.35 Å and 1 C at 1.38 Å (N–C–C 120°)", "C10, C17 and C18": "3 C at 1.39 to 1.50 Å", "C12 and C16": "1 N at 1.17 Å and 1 C at 1.40 Å (N–C–C 175 to 176°)", "C13 and C15": "1 F at 1.34 Å and 2 C at 1.38 to 1.40 Å", "C14": "2 H at 1.09 Å (110° apart), 1 N at 1.48 Å and 1 C at 1.50 Å (N–C–C 114°)", "H1, H2, H3, H4, H5, H6, H7, H8, H9 and H10": "1 C at 1.08 to 1.09 Å", "O1, O2, O3 and O4": "1 N at 1.22 to 1.23 Å", "N1 and N2": "2 O at 1.22 to 1.23 Å (124 to 125° apart) and 1 C at 1.46 to 1.47 Å", "N3 and N5": "1 C at 1.17 Å", "N4": "3 C (2 at 1.35 and 1 at 1.48 Å)", "F1 and F2": "1 C at 1.34 Å"}, "lowest_mixture_of_other_formulas": [{"formula": "C3H3O3N3", "space_group": "C2/c", "share_of_atoms": 0.372, "formation_energy_eV_per_atom": -0.711, "structure_is_from": "the Materials Project"}, {"formula": "C", "share_of_atoms": 0.365}, {"formula": "NH4HF2", "space_group": "Pmna", "share_of_atoms": 0.154, "formation_energy_eV_per_atom": -1.183, "structure_is_from": "the Materials Project"}, {"formula": "NH4F", "space_group": "P-43m", "share_of_atoms": 0.077, "formation_energy_eV_per_atom": -0.962, "structure_is_from": "our own calculations"}, {"formula": "NH4HCO3", "space_group": "Pccn", "share_of_atoms": 0.032, "formation_energy_eV_per_atom": -0.965, "structure_is_from": "the Materials Project"}], "energy_above_that_mixture_meV_per_atom": 489}, "measured": ["Measured at 130 K: a = 8.203 Å, b = 10.843 Å, c = 10.991 Å, α = 95.05°, β = 109.56° and γ = 108.64° (Sutton et al., CrystEngComm, 2014; COD 7215823). The relaxed volume is 5.1% smaller. In the measured cell, the relaxed fractional coordinates put every atom within 0.21 Å of its measured place."], "notes_on_the_results": {"notes": ["DFT reaches this structure both by itself and after a learned potential has taken the relaxation's first steps. No distortion of lower symmetry was looked for, except any that an order of spins or orbitals brings, so the crystal may be unstable against one.", "With a gap as narrow as this crystal's, r²SCAN+rVV10 can put the wrong valley lowest, as it does in Ge.", "Its volume ends 5% smaller than in the measured structure from which it began. The calculation leaves out thermal and zero-point expansion.", "The strongest bonds, judged by their lengths, form separate C₁₂H₁₀O₄N₃ and C₁₂N₄F₄ groups, and the shortest contact between those is H–N at 2.23 Å. Between atoms other than H it is O–O at 2.72 Å.", "The NH₄F in the mixture lies 11 meV per atom below a measured form, which is in space group P6_3mc (COD 2107259).", "No moments survive from a start with parallel spins.", "The band gap is indirect, from a point near k = (0.22, 0.24, −0.03) to the zone-boundary point k = (0.5, 0, −0.5). The least direct gap lies at the zone-boundary point k = (0.5, 0, −0.5). Here k is in the reciprocal axes of the conventional cell.", "In r²SCAN+rVV10, a gap as narrow as this crystal's is often half the real one, or less."]}, "run_times": {"relaxation_and_ground_state": ["The learned potential PET-MAD, first guess at the structure, which DFT may not use (78 atoms): 78 s on 4 vCPUs (AMD EPYC).", "r²SCAN+rVV10 single point, 2 runs (78 atoms, 12 k-points, spin-polarised): 18 to 22 s each on 16 vCPUs (Intel Xeon).", "r²SCAN+rVV10 relaxation, 5 runs (78 atoms): from 12 s (12 k-points, 2 steps) to 1.8 min (24 k-points, 17 steps) on 16 vCPUs, summing to 4.2 min.", "r²SCAN+rVV10 single point with band energies, 3 runs (78 atoms, 36 k-points): from 41 s (bands at 30 k-points) to 78 s (bands at 132 k-points) on 16 vCPUs (Intel Xeon), summing to 2.7 min.", "Together these used 2.1 vCPU-hours."]}}